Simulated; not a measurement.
{"formula": "InAlAs2", "space_group": "P-4m2", "property": "point defect", "of": {"defect": "interstitial As"}, "method": {"name": "r²SCAN+rVV10 supercell at one k-point, searched from several starting structures in PBEsol, corrected for its size, and set against HSE06's band edges", "program": "VASP 6.6.1, with our DFT code for the band edges and the permittivity, and pydefect 0.10.1 for the correction", "known_error": "This sort of defect wasn't checked systematically, but donors' levels deeper than 0.1 eV were 0.4 eV from measured ones on average, and anion vacancies' 0.6 eV, and localised holes were up to 0.8 eV too deep; formation energies were 0.5 eV off for Schottky and Frenkel pairs, nearly all in halides, and a like calculation of neutral oxygen vacancies was 0.8 eV off."}, "notes": ["Charges from +3 to −3 were calculated, in a supercell of 48 atoms whose images lie 11.0 Å apart. There, at one mean-value k-point, away from Γ, VASP relaxed 24 defect structures with PBEsol, and then, with r²SCAN+rVV10, the best at each charge that the defect held. A relaxation stops, often at its first step in the second functional, once it is predicted to gain under 4 meV more in the first or 8 meV in the second, and that gain is counted. One that runs out of steps may have up to 50 meV left. The size correction (after Kumagai and Oba) uses a static permittivity of 12.1 to 12.3 by axis.", "The remaining notes are on the crystal's structure and ground state.", "The gap in r²SCAN+rVV10 is typically 20 to 30% too narrow, by our tests."], "caution": "Some of these results are doubtful; see the notes after them.", "values": {"host_band_gap_eV": 1.53, "stable_charges": [1, 0, -1], "transition_levels": [{"charges": "+1/0", "above_valence_band_eV": 0.74, "below_conduction_band_eV": 0.79}, {"charges": "0/-1", "above_valence_band_eV": 0.91, "below_conduction_band_eV": 0.61, "kind": "hole localised at the defect"}], "formation_energy_with_fermi_level_at_valence_band_top_eV": {"+3": 2.38, "+2": 2.47, "+1": 2.34, "0": 3.08, "-1": 3.99}, "formation_energy_with_fermi_level_in_mid_gap_eV": 3.08, "growth_for_these_energies": {"favours_the_defect": "most", "chemical_potentials_from_elements_at_0_K_eV": {"As": 0.0}, "in_equilibrium_with": ["the phases into which the crystal would decompose, in its place", "elemental As"]}, "opposite_growth": {"chemical_potentials_from_elements_at_0_K_eV": {"As": -0.72}, "in_equilibrium_with": ["the phases into which the crystal would decompose, in its place", "elemental In", "solid InAs from the Materials Project"], "adds_to_formation_energy_eV": 0.72}, "unpaired_electrons": {"+1": 0, "0": 1, "-1": 0}}, "structure": {"cell": {"a": 4.144, "c": 5.875}, "sites": [["In", "1a", 0, 0, 0], ["Al", "1c", 0.5, 0.5, 0.5], ["As", "2g", 0, 0.5, 0.2714]], "relaxed_in": "r²SCAN+rVV10", "starting_structure": "a calculated one, made by putting other elements into a structure from the Materials Project or the Crystallography Open Database and relaxing it with the learned potential PET-OMat"}, "ground_state": {"method": "r²SCAN+rVV10", "program": "our DFT code", "energy_above_hull_meV_per_atom": 12, "magnetic_order": "none"}, "notes_on_the_results": {"notes": ["Aligned by the mean electrostatic potential, HSE06's valence-band top lies 0.19 eV below r²SCAN+rVV10's, and its conduction-band bottom 0.11 eV above r²SCAN+rVV10's, whose gap is 1.24 eV with the supercell's settings. Unless it is said below, a deep level stays put while those edges move, so its depth changes by that edge's shift.", "At the level (0/−1) the hole is localised on a pair of As that were 2.53 Å apart. Its energy is taken from the orbital that it empties, in the distorted cell with that orbital filled, since r²SCAN would spread it out, and moves with the valence-band top from r²SCAN to HSE06. In our tests holes that spread this far over their neighbours came out 0.2 to 0.3 eV too deep in a cell of the usual size.", "At a charge of −1, it has 1 Al at 2.47 Å, 2 In at 2.51 to 2.69 Å and 1 As at 2.53 Å, and one As atom has moved 1.2 Å away from it. At a charge of +1, it has 1 Al at 2.34 Å and 2 As at 2.40 to 2.63 Å, and one Al atom has moved 0.8 Å away from it. At a charge of 0 the defect has the localised hole. It is shared by two As, which close from 2.53 to 2.40 Å and hold 33% and 21% of its orbital.", "At a charge of +3 it or the atoms near it can rearrange, but the best such structure that was found misses being stable by 0.04 eV where it comes nearest: it has 4 As at 2.52 to 2.55 Å and 3 Al at 3.06 Å.", "These energies put the crystal 12 meV per atom above its competing phases of other formulas, which is within the functional's error, so it is taken as level with them, which narrows the chemical potentials' range or fixes them.", "The following capture's numbers are only for information, and aren't settled, since the carrier is loosely trapped, and in GaN such a one's emission came out 0.8 eV too low. At a charge of 0 the defect can capture an electron from the conduction-band bottom, which frees 0.62 eV. The atoms then move, by 2.8 amu^½ Å in mass-weighted distance, and give 0.19 eV to phonons, so the emission peaks at 0.42 eV. Of that relaxation, 0.04 eV is the correction for the cell's size, mostly for the ions' polarisation beyond it. The motion and its forces are only those within the cell. By the forces that set off that motion, the phonons' mean energy is 28 meV, and so the Huang–Rhys factor is 7.0. That makes the band 0.17 eV wide at half its height in the cold, and 0.25 eV at 300 K. The two states' parabolas cross 0.23 eV up, which is the classical barrier to capture without light. Any error in HSE06's gap passes into these energies.", "With the Fermi level at the valence-band top, the formation energy is 6.82 eV at a charge of −2 and 8.83 eV at −3. By these runs those charges are never stable, and in a larger cell the defect may not keep them.", "The size correction reaches 1.6 eV, so the energy at a charge of +3 is less sure. The charge 0 is stable by only 0.09 eV, which is within this method's error, so it may not be stable at all. Only its likeliest places were calculated, so a lower one may have been missed. Only the nearest neighbours are listed, so longer bonds may be left out.", "The remaining notes are on the crystal's structure and ground state.", "Another structure of this formula, one from Alexandria in space group I-42d, lies 12 meV per atom below the crystal."]}, "run_times": {"this_property": ["Our DFT code, r²SCAN single point, 2 runs (4 atoms): 4 s (96 k-points) and 5 s (392 k-points) on 4 vCPUs (AMD EPYC).", "Our DFT code, r²SCAN single point with band energies, 3 runs (4 atoms): from 3 s (96 k-points, bands at 14 k-points) to 5 s (96 k-points, bands at 78 k-points) on 4 vCPUs (AMD EPYC), summing to 12 s.", "Our DFT code, HSE06 single point with band energies (4 atoms, 245 k-points, bands at 4 k-points): 38 s on 16 vCPUs (AMD EPYC).", "Our DFT code, r²SCAN DFPT Γ-point phonons, permittivity and Born charges with their ground state (4 atoms, 216 k-points, 1,000-point k-mesh for the density and further k-points of its own for the field's response): 79 s on 4 vCPUs (Intel Xeon 6975P-C).", "pydefect, finite-size charge corrections, 32 runs: 2 to 4 s each on 4 vCPUs (AMD EPYC), summing to 90 s.", "Its runs, timed or not, include those on the perfect crystal, and any on an element, but not those behind its hull of competing phases."]}}